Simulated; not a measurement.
{"series": "Fe through openings in monolayer 1T-ZrS₂", "what_changes": "the opening", "about": "These values are gathered from the members' own records, and the series may have further members that aren't given here. A pair of members is compared in the methods that have both. The methods disagree on it if two put it in opposite orders, each by more than any stated margin, and it's otherwise too close to tell if one is within that margin. Signs are counted likewise. A percentage is null where the mean size is within the margin. Agreement between methods doesn't show that they're right.", "quantities": [{"quantity": "the barrier for one neutral atom to pass through, from where it lands on the upper face (0 where it falls into the opening; a low one can hide a deep trap, as it leaves out the energy to get away), in eV", "methods_and_checks": ["Plane-wave PAW DFT in our DFT code, on a neutral, free-standing sheet. r²SCAN+rVV10 (in TaS₂ and NbS₂, rev-vdW-DF2) relaxed the minima and paths, which the learned potential PET-MAD-S 1.6 proposed, and the other functionals are single points at its structures. The barriers are unchecked, as we found no measured one for a metal's passage through a known opening. Against related measurements, mostly on supported sheets or bulk crystals, r²SCAN+rVV10 missed two of our marks. Taking a top under the free atom's energy plus 0.3 eV as passable, it gave 4 of 5 reported outcomes (3 of them inferred with DFT's help), but not the only one that was blocked, Au at bilayer silica. For K on graphene it gave a binding 46% (0.46 eV) stronger, and a height just over 7% lower, than those on graphite, against marks of 25% and 7%. It met our marks on 6 bond lengths in graphene's holes (1.2% off on average; 4 are EXAFS fits of N-doped carbon powders) and on adatoms' sites and magnetism (5 of 6 right, but not Co's site). The search can miss a lower path or minimum. A second one, with other random starts and twice the effort, moved 5 of 58 random cases' barriers by over 0.1 eV: one down by 0.4 eV (53%), and four up by 8 to 14%. Another learned potential led DFT to a barrier over 0.1 eV lower in 2 of 27 (by 4 to 5%), and to such a deeper minimum in 1 of 28 (by 7% of its binding). Cells about twice as large moved 10 barriers by 0.05 eV on average (1.5% of their mean, but 45% of the smallest), and their binding energies by up to 7%, though the cases that depend most on the k-mesh weren't among them. In 4 cases VASP, on the same structures, differed by up to 0.02 eV in the barrier (at most 8%) and up to 0.13 eV in the binding energy (29% of that one)."], "members": [{"member": "no defect", "r²SCAN+rVV10": 2.81, "HSE06+rVV10": 2.73, "rev-vdW-DF2": 2.58, "RPBE": 2.61}, {"member": "one S vacancy in the upper face", "r²SCAN+rVV10": 1.35, "HSE06+rVV10": 1.62, "rev-vdW-DF2": 1.15, "RPBE": 1.31}, {"member": "two S vacancies, one in each face and as close as they can be", "note": "In r²SCAN+rVV10 the cell's moment is 0 μB at the upper landing and 2 at the top, so the barrier assumes that the spin changes freely on the way. ", "r²SCAN+rVV10": 1.54, "HSE06+rVV10": 1.54, "rev-vdW-DF2": 1.17, "RPBE": 1.22}], "agreement": {"margin": 0.1, "all methods": {"on_each_member's_sign": {"agree": 3, "disagree": 0}, "on_each_pair's_order": {"disagree": 0, "too_close_to_tell": 1}}, "HSE06+rVV10 against r²SCAN+rVV10": {"on_each_member's_sign": {"agree": 3, "disagree": 0}, "on_each_pair's_order": {"disagree": 0, "too_close_to_tell": 1}, "mean_difference": 0.0633, "mean_absolute_difference_as_percent_of_the_mean_size": 6.1, "mean_absolute_difference_in_changes_between_members_as_percent_of_their_mean_size": 24.0}, "rev-vdW-DF2 against r²SCAN+rVV10": {"on_each_member's_sign": {"agree": 3, "disagree": 0}, "on_each_pair's_order": {"disagree": 0, "too_close_to_tell": 1}, "mean_difference": -0.267, "mean_absolute_difference_as_percent_of_the_mean_size": 14.0, "mean_absolute_difference_in_changes_between_members_as_percent_of_their_mean_size": 11.6}, "RPBE against r²SCAN+rVV10": {"on_each_member's_sign": {"agree": 3, "disagree": 0}, "on_each_pair's_order": {"disagree": 0, "too_close_to_tell": 1}, "mean_difference": -0.187, "mean_absolute_difference_as_percent_of_the_mean_size": 9.8, "mean_absolute_difference_in_changes_between_members_as_percent_of_their_mean_size": 19.2}}}, {"quantity": "the atom's binding energy in the deepest minimum that was found at the opening with the sheet's atoms in their places, from the free atom (positive where it binds), in eV", "methods_and_checks": ["Plane-wave PAW DFT in our DFT code, on a neutral, free-standing sheet. r²SCAN+rVV10 (in TaS₂ and NbS₂, rev-vdW-DF2) relaxed the minima and paths, which the learned potential PET-MAD-S 1.6 proposed, and the other functionals are single points at its structures. The barriers are unchecked, as we found no measured one for a metal's passage through a known opening. Against related measurements, mostly on supported sheets or bulk crystals, r²SCAN+rVV10 missed two of our marks. Taking a top under the free atom's energy plus 0.3 eV as passable, it gave 4 of 5 reported outcomes (3 of them inferred with DFT's help), but not the only one that was blocked, Au at bilayer silica. For K on graphene it gave a binding 46% (0.46 eV) stronger, and a height just over 7% lower, than those on graphite, against marks of 25% and 7%. It met our marks on 6 bond lengths in graphene's holes (1.2% off on average; 4 are EXAFS fits of N-doped carbon powders) and on adatoms' sites and magnetism (5 of 6 right, but not Co's site). The search can miss a lower path or minimum. A second one, with other random starts and twice the effort, moved 5 of 58 random cases' barriers by over 0.1 eV: one down by 0.4 eV (53%), and four up by 8 to 14%. Another learned potential led DFT to a barrier over 0.1 eV lower in 2 of 27 (by 4 to 5%), and to such a deeper minimum in 1 of 28 (by 7% of its binding). Cells about twice as large moved 10 barriers by 0.05 eV on average (1.5% of their mean, but 45% of the smallest), and their binding energies by up to 7%, though the cases that depend most on the k-mesh weren't among them. In 4 cases VASP, on the same structures, differed by up to 0.02 eV in the barrier (at most 8%) and up to 0.13 eV in the binding energy (29% of that one)."], "members": [{"member": "no defect", "r²SCAN+rVV10": 3.97, "HSE06+rVV10": 3.05, "rev-vdW-DF2": 4.23, "RPBE": 3.58}, {"member": "one S vacancy in the upper face", "r²SCAN+rVV10": 4.09, "HSE06+rVV10": 3.11, "rev-vdW-DF2": 4.27, "RPBE": 3.59}, {"member": "two S vacancies, one in each face and as close as they can be", "r²SCAN+rVV10": 4.07, "HSE06+rVV10": 3.22, "rev-vdW-DF2": 4.16, "RPBE": 3.45}], "agreement": {"margin": 0.1, "all methods": {"on_each_member's_sign": {"agree": 3, "disagree": 0}, "on_each_pair's_order": {"agree": 0, "too_close_to_tell": 1}}, "HSE06+rVV10 against r²SCAN+rVV10": {"on_each_member's_sign": {"agree": 3, "disagree": 0}, "on_each_pair's_order": {"agree": 0, "disagree": 0, "too_close_to_tell": 3}, "mean_difference": -0.917, "mean_absolute_difference_as_percent_of_the_mean_size": 22.7, "mean_absolute_difference_in_changes_between_members_as_percent_of_their_mean_size": null}, "rev-vdW-DF2 against r²SCAN+rVV10": {"on_each_member's_sign": {"agree": 3, "disagree": 0}, "on_each_pair's_order": {"agree": 0, "disagree": 0, "too_close_to_tell": 3}, "mean_difference": 0.177, "mean_absolute_difference_as_percent_of_the_mean_size": 4.4, "mean_absolute_difference_in_changes_between_members_as_percent_of_their_mean_size": null}, "RPBE against r²SCAN+rVV10": {"on_each_member's_sign": {"agree": 3, "disagree": 0}, "on_each_pair's_order": {"agree": 0, "disagree": 0, "too_close_to_tell": 3}, "mean_difference": -0.503, "mean_absolute_difference_as_percent_of_the_mean_size": 12.4, "mean_absolute_difference_in_changes_between_members_as_percent_of_their_mean_size": null}}}]}